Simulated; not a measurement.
{"formula": "ScSnSe3", "space_group": "Cmc2_1", "property": "Seebeck coefficient against doping and temperature", "of": {"carriers": "electrons"}, "method": {"name": "Boltzmann equation at a constant relaxation time, on HSE06's bands with spin–orbit coupling, as our own script fitted them to its levels and r²SCAN's", "program": "The DFT code and BoltzTraP2 26.3.1", "known_error": "In our tests on five undoped semimetals at 300 K, it had the wrong sign in two, and missed the measured coefficients by 8 to 79 μV/K, while it gave another, Fe₂VAl, a false gap of about 1 eV. In later tests with the DFT code on ScAs and WSi₂, whose bands overlap by over 1 eV, it had the right signs, and missed their small coefficients by up to 7 μV/K. Our only test on a doped crystal whose bands overlap by over 0.1 eV in r²SCAN was Cu₃SbSe₄, which is really a semiconductor, and there it missed measured coefficients by up to 370 μV/K. Our checks add no k-points between the lines that a note describes, so a value can occasionally be off by several times what they show, above all where many bands cross near an edge, as in a supercell."}, "notes": ["Each mass is that of one parabolic band with as many electrons and the same conductivity or Seebeck coefficient. Those are of the electrons alone, and count the undoped crystal's own among them. The Seebeck mass is null where no such band was found.", "While one sign of carrier conducts, the coefficient depends on how the relaxation time changes with energy, and not on its length. The second set of values has scattering in proportion to the density of states, which in doped crystals missed measurements by more, nearly always falling short, and sometimes had the wrong sign. Among undoped semimetals it had the measured sign in CoSi, NbP, NbAs, TaAs and ScAs, but on r²SCAN's bands not in Fe₂VAl.", "Doping only moves the Fermi level in the static crystal's bands, which is crude at 10²¹ per cm³. Phonon drag and polarons are left out, and whether the crystal can be so doped or so heated isn't calculated."], "caution": "Some of these results are doubtful; see the notes after them.", "structure": {"cell": {"a": 3.895, "b": 19.248, "c": 6.895}, "sites": [["Sc", "4a", 0, 0.1676, 0], ["Sn", "4a", 0, 0.3553, 0.0091], ["Se", "4a", 0, 0.0778, 0.6941], ["Se", "4a", 0, 0.2522, 0.3225], ["Se", "4a", 0, 0.4088, 0.6537]], "relaxed_in": "r²SCAN+rVV10", "starting_structure": "a calculated one from the Alexandria database"}, "values": {"net_doping_per_cm3": [1e+18, 1e+19, 1e+20, 1e+21], "seebeck_coefficient_microvolt_per_K": {"300 K": [2, 2, 2, 4], "600 K": [4, 4, 4, 6], "900 K": [4, 4, 5, 7]}, "seebeck_coefficient_with_scattering_by_density_of_states_microvolt_per_K": {"300 K": [-3, -3, -2, 10], "600 K": [-5, -5, -3, 12], "900 K": [-6, -6, -4, 12]}, "seebeck_coefficient_by_axis_microvolt_per_K": {"a": {"300 K": [2, 2, 3, 5], "600 K": [4, 4, 5, 8], "900 K": [5, 5, 6, 10]}, "b": {"300 K": [null, null, null, null], "600 K": [null, null, null, null], "900 K": [null, null, null, null]}, "c": {"300 K": [2, 2, 2, 3], "600 K": [3, 3, 4, 5], "900 K": [3, 3, 4, 6]}}, "conductivity_over_relaxation_time_1e18_per_ohm_m_s": {"300 K": [140, 140, 140, 130], "600 K": [140, 140, 140, 130], "900 K": [140, 140, 140, 130]}, "conductivity_over_relaxation_time_by_axis_1e18_per_ohm_m_s": {"a": {"300 K": [140, 140, 140, 130], "600 K": [140, 140, 140, 130], "900 K": [140, 140, 140, 130]}, "b": {"300 K": [null, null, null, null], "600 K": [null, null, null, null], "900 K": [null, null, null, null]}, "c": {"300 K": [280, 280, 280, 260], "600 K": [280, 280, 280, 270], "900 K": [280, 280, 280, 270]}}, "undoped_seebeck_coefficient_microvolt_per_K": {"300 K": 2, "600 K": 4, "900 K": 4}, "undoped_seebeck_coefficient_with_scattering_by_density_of_states_microvolt_per_K": {"300 K": -3, "600 K": -5, "900 K": -6}, "undoped_seebeck_coefficient_by_axis_microvolt_per_K": {"a": {"300 K": 2, "600 K": 4, "900 K": 5}, "b": {"300 K": null, "600 K": null, "900 K": null}, "c": {"300 K": 2, "600 K": 3, "900 K": 3}}, "undoped_conductivity_over_relaxation_time_1e18_per_ohm_m_s": {"300 K": 140, "600 K": 140, "900 K": 140}, "undoped_conductivity_over_relaxation_time_by_axis_1e18_per_ohm_m_s": {"a": {"300 K": 140, "600 K": 140, "900 K": 140}, "b": {"300 K": null, "600 K": null, "900 K": null}, "c": {"300 K": 280, "600 K": 280, "900 K": 280}}, "undoped_carriers_of_each_sign_per_cm3": {"300 K": 1.7e+21, "600 K": 1.7e+21, "900 K": 1.7e+21}, "fermi_level_above_the_conduction_band_bottom_eV": {"300 K": [1.08, 1.08, 1.1, 1.25], "600 K": [1.08, 1.08, 1.1, 1.25], "900 K": [1.09, 1.09, 1.1, 1.25]}, "conductivity_mass_in_electron_masses": {"300 K": [0.68, 0.68, 0.69, 0.78], "600 K": [0.69, 0.69, 0.7, 0.78], "900 K": [0.7, 0.7, 0.71, 0.79]}, "seebeck_mass_in_electron_masses": {"300 K": [null, null, null, null], "600 K": [0.2, 0.2, 0.2, 0.26], "900 K": [0.22, 0.22, 0.22, 0.25]}, "overlap_of_these_bands_eV": 1.85}, "ground_state": {"method": "r²SCAN+rVV10", "program": "dft", "energy_above_hull_meV_per_atom": 76, "magnetic_order": "none"}, "notes_on_the_results": {"notes": ["The bands are r²SCAN's, corrected by a fit to HSE06's own levels at 42 k-points. Near the edges the fit misses a point that is left out of it by about 4 meV, on average.", "The bands have an overlap of 1.85 eV, against an overlap of 1.60 eV in r²SCAN with spin–orbit coupling. A narrow gap or an overlap can change much with the method, and these results with it.", "Within 0.3 eV of their bottom, the conduction bands have minima at the zone-boundary point k = (0.5, 0.5, 0.5) (one valley). Here k is in the reciprocal axes of the conventional cell. Valleys with a barrier of under 15 meV between them count as one. Where two bands cross, the interpolation can make the crossing look like a valley.", "The sums count the calculated bands' states within 1.2 eV of the band edges, with BoltzTraP2's limit on the Fermi function's argument (fd._FD_XMAX) set to 60. For the second set, our script finds the mean squared velocity at each energy in bins of 0.005 meV, on up to eight randomly shifted k-meshes.", "BoltzTraP2 interpolated the bands from 1,733 k-points that symmetry leaves distinct, and misses further points in and around the overlap by about 2 meV. The crystal's lattice planes lie up to 9.6 Å apart, so each k-point near a band edge was put on a line of 16 across the zone, at right angles to those planes. As a check, the sums were repeated with lines of half as many, and with a Fourier series that is smoother from one line to the next, and on a coarser mesh of the interpolated bands, each time with other random shifts. That changes the given tables of Seebeck coefficients and conductivities by 1% or less, with a coefficient's size taken as at least 86 μV/K and at most 500. Any that it changes by over 5%, or doesn't give, is null, as is an axis's coefficient wherever its conductivity is. So is any mass or power factor that rests on one, or itself changes by over 10%, or whose best doping isn't settled. The values along an axis are null wherever it conducts under 2% as well as the best, since the fit's errors of a few meV can exceed the bands' own dispersion along it.", "If the real crystal has a gap, even HSE06 may leave it too narrow or closed, since the structure was relaxed without one, which can move the bonds that set it.", "The undoped crystal's own electrons and holes change the coefficient by 10 μV/K or more up to 10²¹ per cm³ at 300 K, up to 10²¹ at 600 K and up to 10²¹ at 900 K, and the second set's often at heavier doping and lower temperature too. Those values, of which some even have their sign reversed, hang on the overlap, and on giving electrons and holes the same relaxation time.", "The undoped values hang on the overlap, and the coefficient above all on the assumption that electrons and holes have the same relaxation time. At 300, 600 and 900 K the two sets disagree even in its sign, so the bands alone don't settle it.", "The values without an axis are for grains of all orientations side by side. It can conduct under 5% as well along b as it does at best, so the coefficient there is of little use, and a few carriers of the other sign can set it.", "No doping that was calculated gives the coefficient the carriers' own sign, so they have no power factor."]}, "run_times": {"this_property": ["r²SCAN single point, 2 runs (10 atoms): 10 s (36 k-points) and 42 s (360 k-points) on 4 vCPUs (AMD EPYC).", "r²SCAN single point with band energies (10 atoms, 200 k-points, bands at 168 k-points): 22 s on 16 vCPUs (AMD EPYC).", "r²SCAN+SOC single point with band energies, 13 runs (10 atoms, 240 k-points): from 21 s (bands at 12 k-points) to 2.1 min (bands at 86 k-points) on 16 vCPUs, summing to 20 min.", "Gaussian-process model of a hybrid's correction to the bands, 3 runs: 1 to 2 s each on 4 vCPUs (Intel Xeon), summing to 4 s.", "HSE06+SOC single point with band energies, 4 runs (10 atoms, 36 k-points, light settings): from 1.9 min (bands at 6 k-points) to 3.5 min (bands at 9 k-points) on 32 vCPUs, summing to 11 min.", "r²SCAN+SOC single point with band energies, 10 runs (10 atoms, 240 k-points): from 72 s to 4.4 min (both of those: bands at 101 k-points) on 16 vCPUs (Intel Xeon), summing to 35 min.", "BoltzTraP2, band interpolation and Boltzmann transport, 4 runs (10 atoms, 26 bands): from 77 s (1,085 irreducible k-points) to 2.8 min (1,733 irreducible k-points) on 4 vCPUs, summing to 7.0 min.", "BoltzTraP2, band interpolation and search for valleys (10 atoms, 26 bands, 726 irreducible k-points): 18 s on 4 vCPUs (AMD EPYC).", "Together these used 21 vCPU-hours."]}}